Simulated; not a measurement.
{"property": "formation energy and charge levels of a defect in a 2D semiconductor or insulator", "host": "monolayer WSe₂ (2H)", "formula": "WSe2", "defect": "Zr on a site of W beside an adatom of H", "symbol": "Zr_W–H_ad", "series": ["Atoms on a site of W, beside an adatom of H, in monolayer WSe₂, with what is put in changing", "Monolayers with Zr on the site of a cation beside H as an adatom, with the host changing"], "method": "Plane-wave PAW DFT in our DFT code, on a free-standing monolayer that repeats only in its plane, with no symmetry and no vibrations. r²SCAN+rVV10 made 104 rough relaxations in a cell of 48 sites at one k-point, from different sites, remade bonds, random moves and net spins, and from the lowest neutral shapes among 120 relaxations in the learned potential PET-MAD and in another. r²SCAN+rVV10 relaxed the lowest few at each charge in the main cell of 108 sites at Γ, and HSE06, which has no dispersion here, relaxed the lowest few of those, and each charge's shape at the next. r²SCAN+rVV10 also tried HSE06's lowest. rev-vdW-DF2 relaxed only r²SCAN+rVV10's lowest, or failing that HSE06's. Each of these three functionals has its own lattice, which is held. Forces were brought under 0.025 eV/Å. The charges from −2 to +2 were tried. The screened hybrid is a single point on HSE06's structure. It is r²SCAN with a share of exact exchange that follows the sheet's calculated screening, from 6% at short range to 100% at long range. Spin–orbit coupling is only in the values that name it, which are single points with any moment along the normal. Each listed charge's lowest state in the main cell was tested by our DFT code's search for lower electronic states. A charged cell is corrected to a lone defect by our own form of the dielectric-slab correction (after Komsa and others, Phys. Rev. X 4, 031044), with r²SCAN+rVV10's static polarisabilities and the far atoms' potentials.", "lab_check_and_known_error": "This kind missed its lab check for levels, sites and ionisation energies, and passed it for the type of doping. The levels were measured by tunnelling in Mo and W dichalcogenides on substrates, while these sheets are free, and are themselves uncertain by 0.1 to 0.35 eV. With spin–orbit shifts added, HSE06's one-electron levels missed 21 measured depths by 0.30 eV on average (14% of the gap, against a mark of 10%), mostly by being shallower, and ordered 87% of clearly different pairs rightly. Its charge transition levels missed 12 by 0.29 eV (15%), the screened hybrid's by 0.27 (14%), and both ordered only 55% rightly. HSE06 had the measured type of doping in 24 of 26 cases, and the site, shape or spin in 10 of 14, some of them measured on thicker crystals, and two hosts' ionisation energies missed by 3% on average. Before doubtful measurements were set aside those were 25 of 29, 10 of 15 and, for three hosts, 6%. No formation energy was checked against a measurement. In r²SCAN+rVV10, and mostly in Mo and W dichalcogenides, a cell about twice as large moved formation energies and levels by 0.02 eV on average (under 1% of the mean energy or gap), though a shallow carrier's can move by 0.2. In that functional VASP repeated 49 formation energies to 0.02 eV on average (0.7% of their mean size), and 99 levels to under 0.01 eV (0.3% of the gap). In 59 cases from across this kind, a search with three times the starts found an HSE06 state that was over 0.1 eV lower (4% of a typical gap) at 10 of 195 charges, by up to 0.85 eV, though at none in a Mo or W dichalcogenide.", "definitions": "A defect counts as named while its guests stay near their sites and no other atom leaves its own by most of a bond. Other defects of the same atoms, such as swaps, weren't searched in full. Charge transition levels are thermodynamic, between the lowest shapes and spins found at each charge, and include the weakly screened energy of charging a sheet in vacuum. Of the band gaps, only the screened hybrid's and G₀W₀'s have that energy too, so a level just beyond another method's edge (a negative depth) can be inside a free sheet's gap. The screened hybrid's depths can be a few tenths of an eV too large, as its gap is mostly wider than G₀W₀'s and lacks spin–orbit coupling. A substrate or a dielectric would narrow the gap, and make donors and acceptors shallower. A carrier spreads over the cell if its mean weight on the outer half of the atoms is over 60% of that on all. A charge that is only such a carrier isn't counted, and a method that doesn't hold a charge has no value for its levels. A defect that is positive at mid-gap acts as a donor, and one that is negative as an acceptor, while a neutral one may still be a deep trap. There two charges are given where a level lies within 0.1 eV, and a neutral defect's spread carrier counts as given up. The screening length is 2π times the in-plane polarisability. One-electron levels are Kohn–Sham eigenvalues above that method's valence band, aligned by the far atoms with no charge correction. They're among the ten bands on either side of the last filled one, less those that spread over the cell. Without spin or spin–orbit coupling each holds two electrons. HSE06's solid reservoirs have r²SCAN+rVV10's cells, which are scaled to its own minimum unless they hold layers, chains or molecules. In a limit that is rich in one of the host's elements, the monolayer sets the other's, and no further compound is considered. A method in which the monolayer is unstable against its elements has no such limits. Heights count from the bent sheet, and nearest atoms are in Å from the defect's middle, with z along the normal. Moments are Hirshfeld's. A small v is a vacancy.", "notes": ["In HSE06 and r²SCAN+rVV10 neutral Zr_W–H_ad is metastable, since the same atoms are lower as another defect, which is described at the end. No barrier between them was calculated, and no other neutral value is of that form.", "At the charge +2, HSE06 didn't hold a further hole at the defect.", "In r²SCAN+rVV10 the level to the charge -2 lies well inside the conduction band, and isn't listed.", "In the screened hybrid the charge +1 is stable over less than 0.15 eV, which is within the method's error."], "host_values": {"lattice_constants_Å": {"HSE06": [3.287], "r²SCAN+rVV10": [3.299], "rev-vdW-DF2": [3.304]}, "bonds_in_HSE06_Å": {"W–Se": [2.52]}, "band_gap_eV": {"HSE06": 2.08, "screened hybrid": 2.58, "r²SCAN+rVV10": 1.7, "rev-vdW-DF2": 1.6, "r²SCAN+rVV10 with spin–orbit coupling": 1.41, "G₀W₀ from r²SCAN, on HSE06's structure": 2.35}, "valence_band_from_the_vacuum_eV": {"HSE06": -5.47, "screened hybrid": -5.77, "r²SCAN+rVV10": -5.34, "rev-vdW-DF2": -5.31, "r²SCAN+rVV10 with spin–orbit coupling": -5.09}, "static_screening_length_in_r²SCAN+rVV10_Å": 44.1, "formation_energy_eV_per_formula_unit": {"HSE06": -1.94, "r²SCAN+rVV10": -1.62, "rev-vdW-DF2": -1.48}}, "formation_energy_when_neutral_eV": {"caution": "Some of these results are doubtful; see the notes after them.", "from hcp Zr, H₂ gas and bcc W": {"HSE06": -0.56, "r²SCAN+rVV10": -0.72, "rev-vdW-DF2": -0.5}, "on the two limits": "They are lower bounds, since a guest's own compounds with the host's elements may form first, which can raise them by several eV.", "W-rich, with Zr from hcp Zr and H from H₂ gas": {"HSE06": -0.56, "r²SCAN+rVV10": -0.72, "rev-vdW-DF2": -0.5}, "Se-rich, with Zr from hcp Zr and H from H₂ gas": {"HSE06": -2.5, "r²SCAN+rVV10": -2.34, "rev-vdW-DF2": -1.98}, "notes_on_the_results": {"caution": ["At the charge 0 the same atoms were 0.9 eV lower as another defect, in HSE06, which isn't counted."]}}, "energy_to_part_it_into_its_two_neutral_defects_eV": {"HSE06": 1.6, "r²SCAN+rVV10": 1.5, "rev-vdW-DF2": 1.54}, "charge_with_the_Fermi_level_at_mid_gap": {"HSE06": "-1", "screened hybrid": "-1", "r²SCAN+rVV10": "-1", "rev-vdW-DF2": "-1"}, "charges_stable_within_the_gap": {"HSE06": [0, -1], "screened hybrid": [1, 0, -1]}, "charge_transition_levels": [{"transition": "(+1/0)", "caution": "Some of these results are doubtful; see the notes after them.", "from_the_vacuum_eV": {"HSE06": -5.69, "screened hybrid": -5.69, "r²SCAN+rVV10": -5.6, "rev-vdW-DF2": -5.56}, "above_the_valence_band_eV": {"HSE06": -0.22, "screened hybrid": 0.07, "r²SCAN+rVV10": -0.25, "rev-vdW-DF2": -0.24}, "below_the_conduction_band_eV": {"HSE06": 2.29, "screened hybrid": 2.5, "r²SCAN+rVV10": 1.95, "rev-vdW-DF2": 1.84}, "notes_on_the_results": {"caution": ["The defect overlaps its images, so this value depends on the cell's size. In r²SCAN+rVV10 it moves by -0.21 eV from Γ to the zone's boundary. At the charge +1 the same atoms were 1.0 eV lower as another defect, in r²SCAN+rVV10's rough search, which isn't counted. At the charge 0 the same atoms were 0.9 eV lower as another defect, in HSE06, which isn't counted."]}}, {"transition": "(0/-1)", "caution": "Some of these results are doubtful; see the notes after them.", "from_the_vacuum_eV": {"HSE06": -4.83, "screened hybrid": -4.84, "r²SCAN+rVV10": -4.81, "rev-vdW-DF2": -4.82, "r²SCAN+rVV10 with spin–orbit coupling": -4.67}, "above_the_valence_band_eV": {"HSE06": 0.65, "screened hybrid": 0.93, "r²SCAN+rVV10": 0.53, "rev-vdW-DF2": 0.49, "r²SCAN+rVV10 with spin–orbit coupling": 0.42}, "below_the_conduction_band_eV": {"HSE06": 1.43, "screened hybrid": 1.65, "r²SCAN+rVV10": 1.17, "rev-vdW-DF2": 1.11, "r²SCAN+rVV10 with spin–orbit coupling": 0.99}, "notes_on_the_results": {"caution": ["In r²SCAN+rVV10 with spin–orbit coupling a carrier spreads over the cell, unlike in HSE06. At the charge 0 the same atoms were 0.9 eV lower as another defect, in HSE06, which isn't counted. At the charge -1 the same atoms were 0.9 eV lower as another defect, in r²SCAN+rVV10's rough search, which isn't counted."]}}], "agreement_of_the_methods": "HSE06, r²SCAN+rVV10 and rev-vdW-DF2 agree on the sign of the formation energy from the elements, and span 0.22 eV, or 31% of the largest. HSE06, screened hybrid, r²SCAN+rVV10 and rev-vdW-DF2 agree on its charge at mid-gap. From the vacuum, the 4 functionals' (+1/0) levels span 0.13 eV, or 6% of HSE06's gap. From the vacuum, the 4 functionals' (0/-1) levels span 0.03 eV, or 1% of HSE06's gap.", "states": [{"charge": 1, "method": "HSE06", "net_spin_μB": 0, "structure": "One Zr lies 0.07 Å sideways from a site of W, with 1 H at 2.04 Å, 6 Se at 2.59, 2.65 (×3), 2.67 and 2.75 Å and 6 W at 3.26 (×2), 3.35 (×2) and 3.46 (×2) Å. One H lies 1.98 Å along the normal and 0.58 Å sideways from a site of W, with 1 Se at 1.59 Å and 1 Zr at 2.04 Å. The Zr and the H are 2.03 Å apart.", "Bader_charges_e": ["Zr +1.75", "H -0.10"], "one_electron_levels_in_the_gap_eV": {"HSE06": ["0.29: empty, 62% on W, 31% on Se, 6% on Zr"]}, "charge_correction_eV": 0.7, "nearest_atoms": ["Zr -0.22 0.12 0.04", "H 0.22 -0.12 2.01", "Se 1.58 -0.92 1.84", "Se -0.29 2.20 1.70", "Se -2.05 -0.86 1.70", "Se 1.46 -0.85 -1.68", "Se -0.28 2.16 -1.65", "Se -2.01 -0.84 -1.65", "W 1.36 -2.73 0.04", "W 3.04 0.18 0.04", "W -1.94 -2.75 0.02", "W 1.41 3.05 0.02", "W -1.92 3.14 0.01", "W -3.68 0.08 0.01", "Se 3.03 2.09 1.69", "Se -0.29 -3.68 1.70"]}, {"charge": 0, "method": "HSE06", "net_spin_μB": 1, "structure": "One Zr lies 0.05 Å sideways from a site of W, with 1 H at 2.04 Å, 6 Se at 2.59, 2.63 (×2), 2.66 (×2) and 2.77 Å and 6 W at 3.29 (×2), 3.34 (×2) and 3.42 (×2) Å. One H lies 1.97 Å along the normal and 0.57 Å sideways from a site of W, with 1 Se at 1.59 Å and 1 Zr at 2.04 Å. The Zr and the H are 2.04 Å apart.", "largest_moments_μB": ["W 0.27", "W 0.27", "Zr 0.10"], "Bader_charges_e": ["Zr +1.75", "H -0.09"], "one_electron_levels_in_the_gap_eV": {"HSE06": ["0.55: down, empty, 58% on W, 31% on Se, 9% on Zr"], "r²SCAN+rVV10 with spin–orbit coupling": []}, "nearest_atoms": ["Zr -0.23 0.13 0.02", "H 0.23 -0.13 1.99", "Se 1.59 -0.92 1.83", "Se -0.27 2.19 1.71", "Se -2.03 -0.87 1.70", "Se 1.47 -0.85 -1.68", "Se -2.00 -0.85 -1.67", "Se -0.26 2.15 -1.67", "W 1.38 -2.74 0.04", "W 3.06 0.16 0.04", "W 1.41 3.04 0.02", "W -1.93 -2.75 0.02", "W -3.64 0.10 0.01", "W -1.91 3.10 0.01", "Se 3.04 2.07 1.69", "Se -0.28 -3.68 1.69"]}, {"charge": -1, "method": "HSE06", "net_spin_μB": 0, "structure": "One Zr lies on a site of W, with 1 H at 2.02 Å, 6 Se at 2.62 (×3), 2.65 (×2) and 2.78 Å and 6 W at 3.34 Å. One H lies 1.94 Å along the normal and 0.52 Å sideways from a site of W, with 1 Se at 1.61 Å and 1 Zr at 2.02 Å. The Zr and the H are 2.02 Å apart.", "Bader_charges_e": ["Zr +1.73", "H -0.07"], "one_electron_levels_in_the_gap_eV": {"HSE06": ["0.15 (×2): filled, 66% on W, 29% on Se, 5% on Zr"], "r²SCAN+rVV10 with spin–orbit coupling": []}, "charge_correction_eV": 0.75, "nearest_atoms": ["Zr -0.23 0.12 0.01", "H 0.23 -0.12 1.96", "Se 1.61 -0.94 1.80", "Se -0.23 2.15 1.72", "Se -1.98 -0.89 1.71", "Se 1.51 -0.88 -1.67", "Se -0.22 2.12 -1.69", "Se -1.95 -0.88 -1.69", "W -1.89 3.01 0.01", "W -3.56 0.11 0.01", "W 1.43 -2.77 0.03", "W 3.11 0.13 0.03", "W 1.44 3.01 0.02", "W -1.90 -2.76 0.02", "Se 3.07 2.04 1.68", "Se -0.24 -3.69 1.68"]}], "lowest_neutral_shapes_of_the_search": [{"method": "r²SCAN+rVV10, roughly, in the small cell", "above_the_lowest_eV": 0.0, "net_spin_μB": 1, "structure": "One Zr lies 0.05 Å sideways from a site of W, with 1 H at 2.05 Å, 6 Se at 2.60, 2.64 (×2), 2.66, 2.68 and 2.78 Å and 6 W at 3.29 (×2), 3.34 (×2) and 3.42 (×2) Å. One H lies 1.96 Å along the normal and 0.56 Å sideways from a site of W, with 1 Se at 1.60 Å and 1 Zr at 2.05 Å. The Zr and the H are 2.05 Å apart."}, {"method": "r²SCAN+rVV10, roughly, in the small cell", "above_the_lowest_eV": 0.23, "net_spin_μB": 1, "structure": "One Zr lies 0.11 Å sideways from a site of W, with 6 Se at 2.59 (×2) and 2.64 (×4) Å and 6 W at 3.22, 3.29 (×2), 3.41, 3.47 and 3.55 Å. One H lies 1.32 Å beyond the sheet's outer plane of atoms, leaning from its nearest atom, with 1 Se at 1.48 Å. The Zr and the H are 3.98 Å apart."}, {"method": "r²SCAN+rVV10, roughly, in the small cell", "above_the_lowest_eV": 0.32, "net_spin_μB": 1, "structure": "One Zr lies on a site of W, with 6 Se at 2.60, 2.62 and 2.65 (×4) Å and 6 W at 3.29, 3.32, 3.34 (×2) and 3.41 (×2) Å. One H lies 0.16 Å beyond the sheet's outer plane of atoms, bridging two atoms, with 1 Se at 1.66 Å and 1 W at 1.84 Å. The Zr and the H are 3.55 Å apart."}], "the_same_neutral_atoms_as_another_defect": {"lower_by_eV": {"HSE06": 0.88, "r²SCAN+rVV10": 0.92}, "method": "HSE06", "net_spin_μB": 1, "structure": "One Zr lies 0.05 Å sideways from a site of W, with 1 H at 2.05 Å, 6 Se at 2.63 (×4) and 2.67 (×2) Å and 6 W at 3.28, 3.30, 3.33, 3.38 (×2) and 3.43 Å. One H lies in the sheet's middle plane, in a hollow, with 2 W at 1.88 Å and 1 Zr at 2.05 Å. The Zr and the H are 2.04 Å apart."}, "run_times": ["r²SCAN+rVV10 single point in our DFT code (48 atoms): 18 s on 4 vCPUs (AMD EPYC).", "r²SCAN+rVV10 rough relaxations of the search, up to eight in turn, in our DFT code, 14 runs (49 atoms): 607 to 6,688 s each on 4 vCPUs (AMD EPYC, Intel Xeon).", "relaxations with a learned potential, and not DFT (49 atoms): 10 s on one shared H100.", "relaxations with the learned potential PET-MAD, and not DFT (49 atoms): 63 s on 16 vCPUs (Intel Xeon).", "r²SCAN+rVV10 single point in our DFT code, 5 runs (108 to 109 atoms): 47 to 101 s each on 16 vCPUs (AMD EPYC, Intel Xeon).", "r²SCAN+rVV10 relaxation in our DFT code, 16 runs (109 atoms): 95 to 1,129 s each on 16 vCPUs (AMD EPYC, AMD EPYC 9755, Intel Xeon).", "HSE06 single point in our DFT code (108 atoms): 17 s on one H200.", "HSE06 relaxation in our DFT code, 5 runs (109 atoms): 530 to 1,855 s each on 16 vCPUs (AMD EPYC, Intel Xeon).", "HSE06 relaxation in our DFT code (109 atoms): 31 s on one H100.", "r²SCAN+rVV10 search for a lower electronic state in our DFT code, 4 runs (109 atoms): 719 to 1,054 s each on 16 vCPUs (AMD EPYC, AMD EPYC 9755, Intel Xeon).", "HSE06 search for a lower electronic state in our DFT code, in which at least one calculation stopped for want of memory (109 atoms): 2,086 s on 16 vCPUs (AMD EPYC 9755).", "HSE06 search for a lower electronic state in our DFT code (109 atoms): 1,070 s on 60 vCPUs (AMD EPYC).", "HSE06 search for a lower electronic state in our DFT code, 3 runs (109 atoms): 56 to 116 s each on one H100.", "screened hybrid single point in our DFT code (108 atoms): 36 s on one H200.", "screened hybrid single point with a search for a lower electronic state in our DFT code, 3 runs (109 atoms): 62 to 139 s each on one H100.", "rev-vdW-DF2 single point in our DFT code (108 atoms): 42 s on 16 vCPUs (AMD EPYC).", "rev-vdW-DF2 relaxation with a search for a lower electronic state in our DFT code, 3 runs (109 atoms): 156 to 324 s each on 16 vCPUs (AMD EPYC, Intel Xeon).", "r²SCAN+rVV10 spin–orbit single point in our DFT code (108 atoms): 15 s on one H200.", "r²SCAN+rVV10 spin–orbit single point with a search for a lower electronic state in our DFT code, 3 runs (109 atoms): 24 to 53 s each on one H100."]}